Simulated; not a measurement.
{"series": "Core levels of the products of the adsorption of SiH2 on α-Al₂O₃(0001)", "what_changes": "how the surface is ended", "about": "These values are gathered from the members' own records, and the series may have further members that aren't given here. A pair of members is compared in the methods that have both. The methods disagree on it if two put it in opposite orders, each by more than any stated margin, and it's otherwise too close to tell if one is within that margin. Signs are counted likewise. A percentage is null where the mean size is within the margin. Agreement between methods doesn't show that they're right.", "quantities": [{"quantity": "Si 2p3/2 binding energy from the clean face's vacuum level, in eV", "methods_and_checks": ["Plane-wave PAW DFT in VASP 6.6.1, as the difference of total energies with and without a core hole, corrected on a surface for the hole's periodic images. Each functional takes the same structure, which r²SCAN+rVV10 in our DFT code relaxed, mostly from a learned potential's proposal. Each element's binding energies are tied to one measured line, so the functionals' agreement on their size shows little, and it's their changes between members that test them. The runs have a frozen core, and on our test molecules r²SCAN's 2p shifts of Al, Si, P and S were on average 6 to 7% larger than all-electron PySCF's, by up to 0.6 eV, and some metals' were off by as large a share or more. A small shift whose initial- and final-state parts nearly cancel can be off by a larger one. A member with unlike atoms of an element gives the sort that its note names. Unless the quantity names an element, that atom can be of another element from one member to the next, as the one that binds comes first. Outside metals each face has its own zero, its vacuum level, so a change of binding energy between faces includes that of their potentials, and spectra wouldn't show it as it stands. Members can differ in their site and coverage, and their own records have the known errors."], "members": [{"member": "bare α-Al₂O₃(0001)", "note": "2p3/2 of Si, bonded to 3 O of the surface; its sort is unchecked against measurements", "r²SCAN": 106.33, "HSE06": 106.45, "PBEsol": 106.36}, {"member": "fluorinated α-Al₂O₃(0001), with 15.3 bridging F per nm²", "note": "2p3/2 of Si in SiH2, bonded to 2 H, and to F and Al of the surface; its sort is unchecked against measurements", "r²SCAN": 106.52, "HSE06": 106.61, "PBEsol": 106.53}], "agreement": {"margin": 0.1, "all methods": {"on_each_member's_sign": {"agree": 2, "disagree": 0}, "on_each_pair's_order": {"agree": 1, "disagree": 0}}, "HSE06 against r²SCAN": {"on_each_member's_sign": {"agree": 2, "disagree": 0}, "on_each_pair's_order": {"agree": 1, "disagree": 0}, "mean_difference": 0.105, "mean_absolute_difference_as_percent_of_the_mean_size": 0.1, "mean_absolute_difference_in_changes_between_members_as_percent_of_their_mean_size": 15.8}, "PBEsol against r²SCAN": {"on_each_member's_sign": {"agree": 2, "disagree": 0}, "on_each_pair's_order": {"agree": 1, "disagree": 0}, "mean_difference": 0.02, "mean_absolute_difference_as_percent_of_the_mean_size": 0.0, "mean_absolute_difference_in_changes_between_members_as_percent_of_their_mean_size": 10.5}}}, {"quantity": "shift from free SiH2's Si bonded to 2 H, in eV", "methods_and_checks": ["Plane-wave PAW DFT in VASP 6.6.1, as the difference of total energies with and without a core hole, corrected on a surface for the hole's periodic images. Each functional takes the same structure, which r²SCAN+rVV10 in our DFT code relaxed, mostly from a learned potential's proposal. Each element's binding energies are tied to one measured line, so the functionals' agreement on their size shows little, and it's their changes between members that test them. The runs have a frozen core, and on our test molecules r²SCAN's 2p shifts of Al, Si, P and S were on average 6 to 7% larger than all-electron PySCF's, by up to 0.6 eV, and some metals' were off by as large a share or more. A small shift whose initial- and final-state parts nearly cancel can be off by a larger one. A member with unlike atoms of an element gives the sort that its note names. Unless the quantity names an element, that atom can be of another element from one member to the next, as the one that binds comes first. Outside metals each face has its own zero, its vacuum level, so a change of binding energy between faces includes that of their potentials, and spectra wouldn't show it as it stands. Members can differ in their site and coverage, and their own records have the known errors."], "members": [{"member": "bare α-Al₂O₃(0001)", "note": "2p3/2 of Si, bonded to 3 O of the surface; counted from free SiH2's Si bonded to 2 H; its sort is unchecked against measurements", "r²SCAN": -1.95, "HSE06": -1.86, "PBEsol": -2.06}, {"member": "fluorinated α-Al₂O₃(0001), with 15.3 bridging F per nm²", "note": "2p3/2 of Si in SiH2, bonded to 2 H, and to F and Al of the surface; counted from free SiH2's Si bonded to 2 H; its sort is unchecked against measurements", "r²SCAN": -1.76, "HSE06": -1.7, "PBEsol": -1.89}], "agreement": {"margin": 0.1, "all methods": {"on_each_member's_sign": {"agree": 2, "disagree": 0}, "on_each_pair's_order": {"agree": 1, "disagree": 0}}, "HSE06 against r²SCAN": {"on_each_member's_sign": {"agree": 2, "disagree": 0}, "on_each_pair's_order": {"agree": 1, "disagree": 0}, "mean_difference": 0.075, "mean_absolute_difference_as_percent_of_the_mean_size": 4.0, "mean_absolute_difference_in_changes_between_members_as_percent_of_their_mean_size": 15.8}, "PBEsol against r²SCAN": {"on_each_member's_sign": {"agree": 2, "disagree": 0}, "on_each_pair's_order": {"agree": 1, "disagree": 0}, "mean_difference": -0.12, "mean_absolute_difference_as_percent_of_the_mean_size": 6.5, "mean_absolute_difference_in_changes_between_members_as_percent_of_their_mean_size": 10.5}}}, {"quantity": "shift from the substrate's own line, of a surface atom that the species has changed, in eV", "methods_and_checks": ["Plane-wave PAW DFT in VASP 6.6.1, as the difference of total energies with and without a core hole, corrected on a surface for the hole's periodic images. Each functional takes the same structure, which r²SCAN+rVV10 in our DFT code relaxed, mostly from a learned potential's proposal. Each element's binding energies are tied to one measured line, so the functionals' agreement on their size shows little, and it's their changes between members that test them. The runs have a frozen core, and on our test molecules r²SCAN's 2p shifts of Al, Si, P and S were on average 6 to 7% larger than all-electron PySCF's, by up to 0.6 eV, and some metals' were off by as large a share or more. A small shift whose initial- and final-state parts nearly cancel can be off by a larger one. A member with unlike atoms of an element gives the sort that its note names. Unless the quantity names an element, that atom can be of another element from one member to the next, as the one that binds comes first. Outside metals each face has its own zero, its vacuum level, so a change of binding energy between faces includes that of their potentials, and spectra wouldn't show it as it stands. Members can differ in their site and coverage, and their own records have the known errors."], "members": [{"member": "bare α-Al₂O₃(0001)", "note": "1s of surface O bonded to 3 Al, and to Si of the species; its sort is unchecked against measurements", "r²SCAN": 0.91, "HSE06": 0.92, "PBEsol": 0.87}, {"member": "fluorinated α-Al₂O₃(0001), with 15.3 bridging F per nm²", "note": "2p3/2 of surface Al bonded to 2 F and 3 O, and to Si of the species; its sort is unchecked against measurements", "r²SCAN": -0.42, "HSE06": -0.41, "PBEsol": -0.36}], "agreement": {"margin": 0.1, "all methods": {"on_each_member's_sign": {"agree": 2, "disagree": 0}, "on_each_pair's_order": {"agree": 1, "disagree": 0}}, "HSE06 against r²SCAN": {"on_each_member's_sign": {"agree": 2, "disagree": 0}, "on_each_pair's_order": {"agree": 1, "disagree": 0}, "mean_difference": 0.01, "mean_absolute_difference_as_percent_of_the_mean_size": 1.5, "mean_absolute_difference_in_changes_between_members_as_percent_of_their_mean_size": 0.0}, "PBEsol against r²SCAN": {"on_each_member's_sign": {"agree": 2, "disagree": 0}, "on_each_pair's_order": {"agree": 1, "disagree": 0}, "mean_difference": 0.01, "mean_absolute_difference_as_percent_of_the_mean_size": 7.5, "mean_absolute_difference_in_changes_between_members_as_percent_of_their_mean_size": 7.5}}}]}